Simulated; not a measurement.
{"formula": "Sr2Rh12Ge7", "space_group": "P-6", "property": "plasma frequency and Fermi velocity", "method": {"name": "r²SCAN", "program": "The DFT code and BoltzTraP2 26.3.1", "known_error": "In our tests on 28 metals, its plasma frequencies missed the measured ones by 13% in the median and were mostly too high, most of all in the magnets Fe and FeSn, at 1.7 and 2.6 times the measured."}, "notes": ["BoltzTraP2 interpolated the bands from 493 irreducible k-points. The sums over the Fermi surface are at 300 K, without spin–orbit coupling. The plasma frequency is Drude's, unscreened. All electrons are taken to have one mean free path λ, which isn't calculated. Correlations that make electrons heavier are left out."], "structure": {"cell": {"a": 9.898, "c": 3.954}, "sites": [["Sr", "1a", 0, 0, 0], ["Sr", "1d", "1/3", "2/3", 0.5], ["Rh", "3j", 0.1064, 0.3926, 0], ["Rh", "3j", 0.3915, 0.2098, 0], ["Rh", "3k", 0.0492, 0.7684, 0.5], ["Rh", "3k", 0.5443, 0.1099, 0.5], ["Ge", "1e", "2/3", "1/3", 0], ["Ge", "3j", 0.0644, 0.618, 0], ["Ge", "3k", 0.2695, 0.0414, 0.5]], "relaxed_in": "r²SCAN", "starting_structure": "a calculated one from the Alexandria database"}, "values": {"plasma_frequency_eV": 1.98, "rms_fermi_velocity_1e5_m_per_s": 2.2, "resistivity_times_mean_free_path_1e-16_ohm_m2": 30.1, "lowest_plasma_frequency_eV": 1.72, "highest_plasma_frequency_eV": 2.41, "resistivity_times_mean_free_path_along_best_axis_1e-16_ohm_m2": 19.2, "resistivity_times_mean_free_path_along_worst_axis_1e-16_ohm_m2": 41.9}, "ground_state": {"method": "r²SCAN", "program": "dft", "energy_above_hull_meV_per_atom": 0, "magnetic_order": "none"}, "notes_on_the_results": {"notes": ["The plasma frequency is 1.72 eV in the ab plane and 2.41 along c, with a root mean square of 1.98. On their own k-mesh, these sums have 0.49 states per eV and atom at the Fermi level.", "The resistivity times λ is 41.9 × 10⁻¹⁶ Ω m² in the ab plane and 19.2 along c, with a harmonic mean of 30.1."]}, "run_times": {"this_property": ["r²SCAN single point with band energies, 7 runs (21 atoms, 160 k-points): from 17 s (bands at 35 k-points) to 2.8 min (bands at 320 k-points) on 16 vCPUs, summing to 12 min.", "BoltzTraP2, band interpolation and Boltzmann transport, 4 runs (21 atoms, 9 bands): from 2 s (81 irreducible k-points) to 5 s (493 irreducible k-points) on 4 vCPUs (AMD EPYC), summing to 15 s.", "Together these used 3.1 vCPU-hours."]}}